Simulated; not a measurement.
{"fragment": "N2O", "formula": "N2O", "face": "Rh(111)", "about": "Part of a network of reactions for the thermal atomic layer deposition of Rh on itself. The slab was cut from the crystal at rev-vdW-DF2's lattice (a = 3.811 Å), and is 6.6 Å thick, with its lowest 50% of atoms held. In rev-vdW-DF2's tests of this slab with Cl, CO and an adatom, a finer k-mesh than the energies' moved an energy of adsorption by up to 0.01 eV (0.6%), a wider cell (where the site was the same) by 0.04 eV (2.1%), and more held layers by 0.06 eV (3.0%), where the percentages are of those energies' mean size. The clean slab has no moment in rev-vdW-DF2, but r²SCAN+rVV10 has a magnetic state that is 3 meV an atom lower, which isn't used.", "method": "Plane-wave PAW DFT. rev-vdW-DF2 made the structures and vibrations, from starts that learned potentials proposed, and r²SCAN+rVV10, optB88-vdW and RPBE are single points on those structures. optB88-vdW is close kin to rev-vdW-DF2, so their agreement shows little, and RPBE has no dispersion, so it binds large fragments too weakly. A star marks what is adsorbed. Each fragment is alone in its cell on a clean face, where a film that grows is crowded and rough. Energies are electronic, with no zero-point energy unless they say so. The slab is Rh64, with its lowest 32 atoms held, in a cell of 1.01 nm² by 25 Å, with a dipole correction. Its k-mesh is 2×2 shifted for structures and 3×3 shifted for energies, which are extrapolated from a Gaussian smearing of 0.2 eV. Each energy had a search for lower electronic states. rev-vdW-DF2's also tested for a magnet, and the other methods have spin only where it found one. Free molecules and solids were relaxed in rev-vdW-DF2 too, in cells and meshes of their own, and each method has one cutoff for them and the slab. Atoms count as bonded within 1.22 times the sum of their covalent radii plus 0.1 Å, and hollows of different stacking aren't told apart. Wavenumbers are with the slab held still, so by the reduced mass the stretch of a bond to one of its atoms is too low, by up to about half where that atom is much the lighter.", "search": "The learned potential PET-MAD relaxed 112 starts, which were made by bringing the free molecule down onto the face, and as that could put its centre on the slab, 48 more that were docked. It then tried 64 changes to the lowest. Another learned potential relaxed 144 more starts. DFT relaxed 5 of the proposed structures.", "known_errors": ["Against 9 binding energies of H, O and small molecules on Ru, Rh and Ir, derived from measurements, the mean absolute error was 0.33 eV (29% of the mean size) in rev-vdW-DF2, 0.49 (43%) in r²SCAN+rVV10, 0.33 (29%) in optB88-vdW and 0.29 (25%) in RPBE. In rev-vdW-DF2, all of them were too strong. RPBE's error is mostly that of NH₃ and two alkanes, which it binds too weakly or not at all. In rev-vdW-DF2, 7 differences between them of over 0.2 eV (0.61 on average) were 25% off, and 100% had the right sign. So rev-vdW-DF2 missed our pass mark (0.2 eV and 25%, with differences under 50% off and 85% right in sign). Trends between faces are barely tested. No measured case had a halogen, a precursor or a large ligand, or was on Mo or a compound.", "A random 75 early fragments were searched again, about three times as hard and from another seed. In rev-vdW-DF2 that found a state over 0.1 eV lower (3% of a mean formation energy) in 6 of them, by at most 0.8 eV. The larger ones among them had had about 50 to 65 starts on PET-MAD, where later ones have 112."], "adsorption_energy_eV": {"reaction": "N2O(g) → N2O*", "rev-vdW-DF2": -0.6, "r²SCAN+rVV10": -0.79, "optB88-vdW": -0.57, "RPBE": 0.22, "range": "1.01 eV, 185% of their mean size (0.22 eV without RPBE)", "signs": "differ, but only by RPBE's"}, "formation_energy_eV": {"reaction": "2 NH3(g) + H2O(g) → N2O* + 4 H2(g)", "rev-vdW-DF2": 3.79, "r²SCAN+rVV10": 4.09, "optB88-vdW": 3.72, "RPBE": 4.59, "range": "0.87 eV, 21% of their mean size (0.37 eV without RPBE)", "signs": "agree"}, "desorption": {"about": "Whole, by detailed balance with an ideal gas, assuming that every collision sticks with no barrier, on 15 sites a nm². It may react sooner. The adsorbate's atoms vibrate harmonically on a rigid slab, with imaginary modes and those under 50 cm⁻¹ raised to that, which understates the entropy of what is loosely bound.", "°C": [200, 300, 400], "rev-vdW-DF2_zero_point_change_on_adsorbing_eV": -0.01, "free_energy_of_adsorption_at_10_Pa_eV": {"rev-vdW-DF2": [0.57, 0.81, 1.05], "r²SCAN+rVV10": [0.38, 0.62, 0.86], "optB88-vdW": [0.59, 0.84, 1.08]}, "log10_rate_constant_per_s": {"rev-vdW-DF2": [10.1, 11.2, 11.9], "r²SCAN+rVV10": [8.1, 9.5, 10.5], "optB88-vdW": [10.4, 11.4, 12.1], "range": [2.3, 1.9, 1.6]}, "unbound_at_this_structure_or_too_weakly_bound_for_a_rate_in": ["RPBE"]}, "in_rev-vdW-DF2": {"bonded": "N to 2 Rh; N to 1 Rh", "bonds_to_the_slab_Å": {"N1–Rh(s)": [2.03, 2.03], "N2–Rh(s)": [1.99]}, "own_bonds_Å": {"N1–N2": 1.36, "N2–O3": 1.21}, "bader_charge_e": -0.63, "bader_charges_e": {"N1": -0.43, "N2": 0.18, "O3": -0.38}, "work_function_eV": {"clean": 5.43, "with_it": 5.8}, "d_band_centre_of_the_bonded_atoms_when_clean_eV": -1.77, "largest_move_of_a_slab_atom_Å": 0.11, "wavenumbers_cm-1": "64 155 255 289 367 464 688 792 1455", "poses_and_their_eV_above_it_on_the_structures_mesh": [["N to 2 Rh; N to 1 Rh", 0.0], ["N to 3 Rh; N to 1 Rh; O to 1 Rh", 0.08], ["N to 1 Rh", 0.13], ["N to 1 Rh; O to 1 Rh", 0.15]], "structure_Å": "N1 0.00 0.00 1.60; N2 1.16 -0.67 1.86; O3 1.55 -0.90 2.99; Rh(s) -0.84 -1.08 0.10; Rh(s) 0.51 1.27 0.10; Rh(s) 1.94 -1.12 0.09"}, "run_times": ["a search for a fragment's poses with the learned potential PET-MAD (67 atoms): 658 s on 16 vCPUs (AMD EPYC).", "relaxations with a learned potential, and not DFT (67 atoms): 30 s on one shared H100.", "rev-vdW-DF2 relaxation of a slab, 6 runs (64 to 67 atoms): 27 to 86 s each on 16 vCPUs (AMD EPYC).", "rev-vdW-DF2 single point on a slab, with a search for lower electronic states, 4 runs (64 to 67 atoms): 18 to 361 s each on 16 vCPUs (AMD EPYC).", "r²SCAN+rVV10 single point on a slab, with a search for lower electronic states, 2 runs (64 to 67 atoms): 101 to 171 s each on 16 vCPUs (AMD EPYC).", "optB88-vdW single point on a slab, with a search for lower electronic states, 2 runs (64 to 67 atoms): 40 to 59 s each on 16 vCPUs (AMD EPYC).", "RPBE single point on a slab, with a search for lower electronic states, 2 runs (64 to 67 atoms): 29 to 62 s each on 16 vCPUs (AMD EPYC).", "rev-vdW-DF2 force constants of an adsorbate by finite differences in the DFT code (67 atoms): 297 s on 16 vCPUs (AMD EPYC)."]}